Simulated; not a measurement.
{"formula": "EuCuIn4", "space_group": "Cmcm", "property": "magnetic ground state among collinear orders", "method": {"name": "r²SCAN", "program": "dft", "known_error": "On compounds whose moments are Eu's in our tests, it told rightly whether a magnet has a net moment or is an antiferromagnet in 40 of 65, gave a net moment to 25 of the 51 antiferromagnets, and gave moments to all 6 that have no magnetic order. Its competing phases and elements may have used one too. Put on one zero, their energies agreed within 0.13 meV per atom in nine of ten, but about one magnetic run in fifty ended in another state."}, "notes": ["The moments are spins alone, and a site's is that within a sphere whose radius is about 0.4 of its atom's shortest bond.", "r²SCAN puts Eu's filled 4f levels too high, which narrows the gap of a compound of divalent Eu or closes it, and its volume can be 5% too small.", "r²SCAN can choose the wrong magnetic order in a metal."], "caution": "Some of these results are doubtful; see the notes after them.", "values": {"magnetic_order": "antiferromagnetic", "kind_of_order_is_decided_in_this_method": true, "net_moment_μB_per_formula_unit": 0.0, "site_moments_μB": {"Eu": [6.86, -6.86]}, "list_of_orders": [{"order": "the ground state's order (spins opposed in all of the Eu–Eu pairs at 4.50 Å, half at 5.48 Å and half at 6.19 Å)", "energy_meV_per_magnetic_atom": -8.2}, {"order": "spins opposed in all of the Eu–Eu pairs at 4.50 Å, none at 5.48 Å and half at 6.19 Å", "energy_meV_per_magnetic_atom": -4.6}, {"order": "spins opposed in all of the Eu–Eu pairs at 4.50 Å, all at 5.48 Å and half at 6.19 Å", "energy_meV_per_magnetic_atom": -3.9}, {"order": "spins opposed in none of the Eu–Eu pairs at 4.50 Å, all at 5.48 Å and none at 6.19 Å", "energy_meV_per_magnetic_atom": -3.5}, {"order": "parallel spins", "energy_meV_per_magnetic_atom": 0}]}, "structure": {"cell": {"a": 4.501, "b": 16.994, "c": 7.363}, "sites": [["Eu", "4c", 0, 0.3807, 0.25], ["Cu", "4c", 0, 0.7268, 0.25], ["In", "4a", 0, 0, 0], ["In", "4c", 0, 0.5721, 0.25], ["In", "8f", 0, 0.186, 0.0488]], "relaxed_in": "r²SCAN", "starting_structure": "a measured one from the Crystallography Open Database"}, "ground_state": {"method": "r²SCAN", "program": "dft", "energy_above_hull_meV_per_atom": 0}, "notes_on_the_results": {"notes": ["By their coarse meshes of k-points, the list's energies can be several meV off.", "Spins are opposed in all of the Eu–Eu pairs at 4.50 Å and in half at 5.48 Å. The spins form (111) layers 1.0 to 2.8 Å apart, two up and two down.", "This is the lowest state found from eight collinear starts. The list's distances and energies, per Eu, are from rougher runs with fewer k-points, on the structure relaxed from parallel spins. With the full k-points, and relaxed only where that promised a gain, this state lies 6.8 meV per Eu below parallel spins. Relaxing this order promised next to no gain, so its structure is the one to which the parallel start relaxed. The list leaves out further states, from −3.1 up."]}}